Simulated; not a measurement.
{"formula": "MoOCl4", "space_group": "P-1", "property": "band gap", "method": {"name": "HSE06, without phonons or spin–orbit coupling, but for the values that name the coupling", "program": "our DFT code", "known_error": ""}, "notes": ["HSE06's band edges were sought on its k-mesh, at points where the ground state's bands lie at or near their edges, and where its own levels pointed to a narrower gap. So a place that symmetry doesn't fix is usually taken from those bands, and is only rough.", "Coordinates of k are in the reciprocal axes of the conventional cell.", "The remaining notes are on the crystal's structure and ground state.", "Another structure of this formula may hold other molecules, as an isomer does, and then isn't a form of the same compound."], "structure": {"cell": {"a": 6.105, "b": 7.2, "c": 6.905, "alpha": 103.86, "beta": 91.25, "gamma": 107.65}, "sites": [["Mo", "2i", 0.0749, 0.2235, 0.273], ["O", "2i", 0.0008, 0.278, 0.5033], ["Cl", "2i", 0.1753, 0.6722, 0.892], ["Cl", "2i", 0.1899, 0.1062, 0.8514], ["Cl", "2i", 0.3411, 0.0682, 0.3186], ["Cl", "2i", 0.366, 0.5072, 0.2682]], "relaxed_in": "r²SCAN+rVV10", "starting_structure": "a calculated one from the Materials Project"}, "values": {"band_gap_eV": 2.35, "gap_type": "indirect", "valence_top_at": "zone-boundary point k = (0.5, 0, −0.5)", "conduction_bottom_at": "near k = (−0.26, 0.1, 0.03)", "least_direct_gap_eV": 2.4, "least_direct_gap_at": "near k = (−0.4, 0.05, 0.15)", "band_gap_with_spin_orbit_eV": 2.35}, "ground_state": {"method": "r²SCAN+rVV10", "program": "our DFT code", "energy_above_hull_meV_per_atom": 16, "band_gap_eV": 1.57, "magnetic_order": "none"}, "repeats": [{"of": "relaxation and ground state", "report": ["VASP relaxed MoOCl₄ again in r²SCAN+rVV10, from our DFT code's structure but with its own starting spins, with VASP's own PAW files and energies of the elements. Our DFT code's values are in brackets.", "It has space group P-1, with a = 6.105 Å (6.105 Å), b = 7.192 Å (7.200 Å), c = 6.902 Å (6.905 Å), α = 103.88° (103.86°), β = 91.24° (91.25°), γ = 107.62° (107.65°), and no atom shifted by more than 0.005 Å within the cell.", "Formation energy: −1.310 eV per atom (−1.309).", "Volume: 23.25 Å³ per atom (23.28).", "Gap in HSE06: 2.35 eV (2.35).", "Gap in r²SCAN+rVV10: 1.57 eV (1.57).", "For the gap, VASP ran HSE06 on a coarse k-mesh. Its gap is corrected by the change in our DFT code's from that mesh to the ground state's, which is under 0.01 eV."], "run_times": {"this_calculation": ["The learned potential PET-OMat, finite-difference Hessian to precondition DFT's relaxation, 2 runs (12 atoms): 11 to 15 s each on 4 vCPUs (AMD EPYC).", "Our DFT code, HSE06 single point with band energies (12 atoms, 12 k-points, bands at 3 k-points): 9 s on 16 vCPUs (AMD EPYC)."]}}, {"of": "a study of the band edges with spin–orbit coupling", "report": ["VASP calculated the crystal again in r²SCAN with spin–orbit coupling, self-consistently and with no atom moved. VASP's levels were taken at the k-points of our DFT code's edges. The bands without the coupling are our DFT code's.", "Band gap with the coupling: 1.58 eV, indirect, from the zone-boundary point k = (0.5, 0, −0.5) to a point near k = (0.25, −0.08, 0). At the conduction edge's k-point the direct gap is only 69 meV wider. Here k is in the reciprocal axes of the conventional cell.", "Without the coupling, neither edge is a threefold level that lies clear of the other bands, so no split-off energy is given.", "The crystal has an inversion, which with time reversal keeps every level twofold, so no band's spins are split."]}], "notes_on_the_results": {"notes": ["Spin–orbit coupling doesn't change the gap in r²SCAN on this structure, and so is taken not to change HSE06's.", "The remaining notes are on the crystal's structure and ground state.", "The crystal lies 16 meV per atom above another structure of this formula, one from our own calculations in space group I4."]}, "run_times": {"this_property": ["Our DFT code, HSE06 single point with band energies (12 atoms, 36 k-points, bands at 10 k-points): 16 s on 16 vCPUs (AMD EPYC).", "Our DFT code, r²SCAN single point (12 atoms, 36 k-points): 12 s on 4 vCPUs (Intel Xeon).", "Our DFT code, r²SCAN single point (12 atoms, 150 k-points): 6 s on 16 vCPUs (AMD EPYC).", "Our DFT code, r²SCAN single point with band energies, 3 runs (12 atoms, 36 k-points): from 6 s (bands at 45 k-points) to 10 s (bands at 82 k-points) on 16 vCPUs (AMD EPYC), summing to 26 s.", "Our DFT code, r²SCAN+SOC single point with band energies (12 atoms, 36 k-points, with a search for the band edges over many further k-points): 9 s on 16 vCPUs (Intel Xeon).", "Together these used 16 vCPU-minutes.", "Of these, the runs added for a study of the band edges with spin–orbit coupling (methods run: r²SCAN, r²SCAN+SOC) used 12 vCPU-minutes.", "A calculation may also rest on runs that weren't added for it."]}}